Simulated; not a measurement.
{"formula": "Cd2P3I", "space_group": "C2/c", "property": "orbital make-up of the electronic states", "method": {"name": "r²SCAN, with Löwdin's projections of the states", "program": "our DFT code", "known_error": "In our tests on 61 crystals, our DFT code and VASP agreed within 0.05 eV on a centre and 1 point on a share nine times in ten, but another choice of orbitals often changes a share by 10 to 60% of itself, and typically moves a centre by 0.1 eV, or by 0.3 for an early metal's d and 0.7 for a metal's p."}, "notes": ["Our DFT code projects the states on free atoms' orbitals, made orthogonal by Löwdin's method, and our own script averages over energy, so counts and shares are approximate.", "A shell's centre is the mean energy of the middle 80% of its filled states, over all its element's atoms, and its marks are the means around their 10% and 90% points. Its count includes its share of the bonds, so a formally empty shell has one too.", "In our tests against measurement (in arXiv:1505.05245 and arXiv:2007.11150), r²SCAN put the d states of Zn and Cd 1.6 to 3.2 eV too high.", "Energies are from the valence-band top, and states are counted down to −17 eV. A shell may have gaps between its marks, so its centre is a mean and needn't be a level. Weight in a distant band can pull a mark far out, and the centre too.", "The shares of the highest filled and the lowest empty state are means over any states that are degenerate with them. Those within 0.3 eV can differ, since a flatter band nearby can outweigh that state.", "These states are calculated without spin–orbit coupling, which would split I 5p.", "The remaining notes are on the crystal's structure and ground state.", "A measured crystal that otherwise matches it is reported with a distortion to a lower symmetry, which the calculated one lacks.", "The gap in r²SCAN is typically 20 to 30% too narrow, by our tests."], "caution": "Some of these results are doubtful; see the notes after them.", "values": {"filled_shells": {"Cd 4d": {"electrons_per_atom": 10.0, "centre_eV": -8.57, "lower_mark_eV": -8.9, "upper_mark_eV": -8.2}, "P 3p": {"electrons_per_atom": 3.8, "centre_eV": null, "lower_mark_eV": null, "upper_mark_eV": -0.8}, "I 5p": {"electrons_per_atom": 5.6, "centre_eV": -2.59, "lower_mark_eV": -4.6, "upper_mark_eV": -1.2}}, "shares_within_0.3_eV_of_the_valence_band_top_percent": {"P 3p": 77, "I 5p": 9, "Cd 4d": 2, "the rest": 12}, "shares_within_0.3_eV_of_the_conduction_band_bottom_percent": {"P 3p": 35, "I 5p": 3, "the rest": 62}, "shares_of_the_highest_filled_state_percent": {"P 3p": 87, "Cd 4d": 2, "I 5p": 2, "the rest": 9}, "shares_of_the_lowest_empty_state_percent": {"P 3p": 34, "I 5p": 1, "the rest": 65}}, "structure": {"cell": {"a": 8.319, "b": 9.355, "c": 7.582, "beta": 99.58}, "sites": [["Cd", "8f", 0.2485, 0.1424, 0.2205], ["P", "4e", 0, 0.305, 0.25], ["P", "8f", 0.1106, 0.4545, 0.4612], ["I", "4e", 0, 0.8788, 0.25]], "relaxed_in": "r²SCAN", "starting_structure": "a calculated one from the Materials Project"}, "ground_state": {"method": "r²SCAN", "program": "our DFT code", "energy_above_hull_meV_per_atom": 4, "magnetic_order": "none"}, "notes_on_the_results": {"notes": ["Part of P 3p lies far down, among the s bands, which pull its lower mark down to −8.7 eV, and can pull its centre too, which comes out at −3.50 eV, so neither is given as a value.", "The rest of the states lies in shells that aren't named, such as most elements' outer s, or in no orbital, as between the atoms. At the conduction-band bottom it is so large that the named shells are a poor description. Most metals' empty p shells aren't projected on, so their neighbours' counts and shares take in part of that weight."]}, "run_times": {"this_property": ["Our DFT code, r²SCAN single point with density of states (12 atoms, 4×4×4 k-mesh, 648-point k-mesh for the density of states): 26 s on 16 vCPUs (AMD EPYC)."]}}